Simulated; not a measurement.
{"formula": "V2MoNi", "space_group": "P4/mmm", "property": "magnetic ground state among collinear orders", "method": {"name": "r²SCAN", "program": "dft", "known_error": "On metals of V to Ni other than oxides and halides in our tests, it told rightly whether a magnet has a net moment or is an antiferromagnet in 82 of 96, made strong magnets' net moments 14% too large on average, and gave moments to 13 of 22 that have no magnetic order. Its competing phases and elements may have used any of our builds. Put on one zero, their energies agreed within 0.13 meV per atom in nine of ten, but about one magnetic run in fifty ended in another state."}, "notes": ["The moments are spins alone, and a site's is that within a sphere whose radius is about 0.4 of its atom's shortest bond.", "The polarisation is averaged over about 0.1 eV.", "Moments that are too large can reverse the polarisation's sign, as they do in iron.", "In our tests r²SCAN made most magnetic metals' net moments too large, a few by over half. A weak moment can be several times too large, and even a large one may not be real."], "caution": "Some of these results are doubtful; see the notes after them.", "structure": {"cell": {"a": 4.148, "c": 3.081}, "sites": [["V", "2e", 0, 0.5, 0.5], ["Mo", "1a", 0, 0, 0], ["Ni", "1c", 0.5, 0.5, 0]], "relaxed_in": "r²SCAN", "starting_structure": "a calculated one from the Alexandria database"}, "values": {"magnetic_order": "ferrimagnetic", "kind_of_order_is_decided_in_this_method": true, "net_moment_μB_per_formula_unit": 1.66, "magnetisation_T": 0.36, "site_moments_μB": {"V": 0.72, "Mo": -0.36, "Ni": 0.52}, "spin_polarisation_at_fermi_level_percent": 27, "list_of_orders": [{"order": "the ground state's order (spins opposed in all of the Mo–V pairs at 2.58 Å, none of the V–V pairs at 3.08 Å and none of the Ni–Ni pairs at 3.08 Å)", "energy_meV_per_magnetic_atom": 0}, {"order": "spins opposed in all of the Ni–Ni pairs at 3.08 Å (no moment on V, no moment on Mo and 0.6 μB on Ni)", "energy_meV_per_magnetic_atom": 15.4}, {"order": "spins opposed in all of the V–V pairs at 3.08 Å (0.2 μB on V, no moment on Mo and no moment on Ni)", "energy_meV_per_magnetic_atom": 26}]}, "ground_state": {"method": "r²SCAN", "program": "dft", "energy_above_hull_meV_per_atom": 79}, "notes_on_the_results": {"notes": ["By their coarse meshes of k-points, the list's energies can be several meV off.", "Spins are opposed in all of the Mo–V pairs at 2.58 Å and in none of the Ni–V pairs at 2.58 Å.", "This is the lowest state found from 13 collinear starts. The list's distances and energies, per V or Mo or Ni atom, are from rougher runs with fewer k-points, on the structure relaxed from parallel spins. Some spins of a parallel start turned over by themselves, so there is no relaxed parallel state to compare with. The list leaves out the state without moments, which lies at +26."]}}